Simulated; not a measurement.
{"formula": "EuHfS3", "space_group": "Pnma", "property": "refractive index and optical absorption", "method": {"name": "r²SCAN by independent particles, moved to HSE06's gap, without excitons, local fields, phonons or spin–orbit coupling", "program": "dft", "known_error": "In our test on PbTe, whose gap spin–orbit coupling nearly closes, this method falsely made it a solar cell of 28% efficiency."}, "notes": ["The onsets share the error of HSE06's gap. In our tests on three rock-salt chalcogenides of divalent europium, HSE06's gap was 1 to 1.5 eV narrower than the measured one, and we have no test on its other compounds.", "The remaining notes are on the crystal's structure and ground state.", "r²SCAN can make the volume of a compound of divalent Eu 5% too small.", "r²SCAN puts europium's filled 4f states too high, so the real gap may be much wider than r²SCAN's.", "With spin–orbit coupling a gap in r²SCAN is usually too narrow, so it needn't be nearer the real one than the gap without.", "r²SCAN can choose the wrong magnetic order, or give one to a crystal that really has none."], "caution": "Some of these results are doubtful; see the notes after them.", "structure": {"cell": {"a": 7.09, "b": 9.639, "c": 6.607}, "sites": [["Eu", "4c", 0.0901, 0.25, 0.469], ["Hf", "4a", 0, 0, 0], ["S", "4c", 0.4768, 0.25, 0.6089], ["S", "8d", 0.1933, 0.5543, 0.6859]], "relaxed_in": "r²SCAN", "starting_structure": "a calculated one from the Materials Project"}, "values": {"refractive_index_at_long_wavelengths": 3.08, "electronic_permittivity": 9.46, "refractive_index_at_589_nm": 2.38, "refractive_index_at_589_nm_by_polarisation": {"along a": 2.27, "along b": 2.32, "along c": 2.54}, "birefringence_at_long_wavelengths": 0.155, "birefringence_at_589_nm": 0.27, "abbe_number": null, "onset_of_direct_absorption_at_1_per_μm_eV": 1.33, "onset_above_band_gap_eV": 0.11, "onset_of_direct_absorption_at_10_per_μm_eV": 1.43, "direct_absorption_at_589_nm_per_μm": 24, "efficiency_of_an_ideal_solar_cell_0.5_μm_thick_by_direct_absorption_percent": 30.6}, "ground_state": {"method": "r²SCAN", "program": "dft", "energy_above_hull_meV_per_atom": 0, "magnetic_order": "antiferromagnetic"}, "notes_on_the_results": {"notes": ["Spin–orbit coupling takes much of r²SCAN's gap, so this spectrum, which lacks it, may be far from the real one.", "Every transition is moved up by 1.08 eV, which makes the least direct gap 1.23 eV, as in HSE06. That is also its band gap, to within 0.02 eV.", "The transition across r²SCAN's least direct gap, at Γ, is forbidden or nearly so: its Kane energy 2|p|²/m is under 0.01 eV. The first transition at that point whose mean Kane energy is 1 eV or more lies 2.02 eV higher.", "The polarisations' onsets lie close together: their spread, from where one reaches 1 per μm to where all do, is 0.01 eV.", "Up to 8 eV, the mean ε₂, smoothed, has peaks of 12 at 1.6 eV and 11 at 4.9 eV.", "Light of 589 nm lies above the direct gap, so the index there is the real part of a complex one, which we haven't tested and which can change fast with the wavelength. The mean index doesn't rise from 656 nm to 486, where it is 2.50 and 2.31, so it has no Abbe number.", "Sunlight (AM1.5G) offers 38.9 mA/cm² above the band gap of 1.22 eV, of which a film 500 nm thick on a mirror, with no reflection at its front, absorbs 35.9. With only the radiative loss of a perfect absorber with that gap, a film's efficiency would be 30.6%. That is as uncertain as the absorption near the edge.", "The shift exceeds the gap that it corrects, so the strength of the absorption near the edge is uncertain. Where that absorption is strong, the index is uncertain too, even at long wavelengths. In a magnet one shift for all transitions is crude, and those within an ion's own shell, which colour many such crystals, are missing. r²SCAN misplaces the f levels of Eu, so the transitions from or to them are unreliable."]}, "run_times": {"this_property": ["HSE06 single point with band energies (20 atoms, 24 k-points, bands at 7 k-points, spin-polarised): 5.6 min on 16 vCPUs (Intel Xeon).", "r²SCAN single point with independent-particle optics, 2 runs (20 atoms, 96 k-points, spin-polarised): 4.1 min (1 k-point for the optics, 93 empty bands) and 55 min (153 empty bands) on 16 vCPUs (AMD EPYC).", "Together these used 17 vCPU-hours."]}}